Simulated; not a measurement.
{"formula": "Li2AgPuCl8", "space_group": "P-1", "property": "relaxed structure and formation energy", "method": {"name": "r²SCAN+U (U = 1 eV on Pu)", "program": "dft", "known_error": "On 18 oxides and halides of Np and Pu in our tests, each left out of the fit of its elements' energies, it missed measured formation enthalpies by 0.04 eV per atom on average, but, partly against estimated enthalpies, it put some halides 0.05 to 0.27 too low."}, "notes": ["A learned potential took the relaxation's first steps, and DFT finished it. No distortion of lower symmetry was looked for, except any that an order of spins or orbitals brings, so the crystal may be unstable against one.", "The values with spin–orbit coupling rest on a further run, with no atom moved and the spins started along c. All the others leave it out.", "The hull is built from a list of measured and predicted phases of these elements, in the same method. Most of those were relaxed by a learned potential and then loosely by DFT, which in a few left the potential's cell as it was.", "The energies of the metals with a U, and of O₂, F₂ and Cl₂, each have a shift that is fitted to measured formation enthalpies.", "The density takes Pu's mass number as 244.", "A label such as Cl1 counts that element's sites, in the structure's order.", "The formation energy is relative to bcc Li, fcc Ag, Pu's fitted energy and Cl₂'s fitted energy.", "Our list of phases has no other structure of this formula, so none was compared.", "The moments on plutonium are the spins alone, without the orbital moment, which opposes the spin and is usually as large or larger. The real moments on plutonium, and their order, may be quite different, or they may vanish.", "Plutonium has no stable isotope, so this crystal is radioactive.", "Its gap is called direct or indirect in the zone of the magnetic cell, which is twice as large as the crystal's primitive cell and folds its bands.", "The formation energy isn't corrected for spin–orbit coupling.", "r²SCAN+U can choose the wrong magnetic order, or give one to a crystal that really has none."], "caution": "Some of these results are doubtful; see the notes after them.", "structure": {"cell": {"a": 6.234, "b": 6.518, "c": 7.628, "alpha": 86.98, "beta": 87.78, "gamma": 79.84}, "sites": [["Li", "2i", 0.4612, 0.4562, 0.2398], ["Ag", "1a", 0, 0, 0], ["Pu", "1b", 0, 0, 0.5], ["Cl", "2i", 0.1953, 0.1573, 0.7502], ["Cl", "2i", 0.2465, 0.1702, 0.2759], ["Cl", "2i", 0.2697, 0.6487, 0.5088], ["Cl", "2i", 0.2884, 0.6849, 0.0017]], "relaxed_in": "r²SCAN+U (U = 1 eV on Pu)", "before_relaxation": {"source": "a calculated one from the Alexandria database", "space_group": "P-1", "cell": {"a": 6.468, "b": 6.566, "c": 7.8, "alpha": 86.44, "beta": 86.37, "gamma": 78.57}, "sites": [["Li", "2i", 0.4533, 0.4487, 0.2341], ["Ag", "1a", 0, 0, 0], ["Pu", "1b", 0, 0, 0.5], ["Cl", "2i", 0.1795, 0.1542, 0.7371], ["Cl", "2i", 0.2259, 0.177, 0.275], ["Cl", "2i", 0.2897, 0.6684, 0.5073], ["Cl", "2i", 0.2991, 0.6862, 0.0018]]}}, "values": {"formation_energy_eV_per_atom": -1.627, "energy_above_hull_meV_per_atom": 32, "band_gap_eV": 0.53, "gap_is_direct": false, "least_direct_gap_eV": 0.6, "density_g_per_cm3": 3.54, "volume_Å3_per_atom": 25.38, "magnetic_order": "antiferromagnetic", "kind_of_order_is_decided_in_this_method": true, "net_moment_μB_per_formula_unit": 0.0, "band_gap_with_spin_orbit_eV": 0.53, "dimensions_of_bonding": 3, "is_polar": false, "nearest_neighbours_Å": {"Li–Cl": 2.45, "Ag–Cl": 2.48, "Pu–Cl": 2.59}, "neighbours": {"Li": "5 Cl at 2.45 to 2.60 Å [LiCl₅ square pyramid]", "Ag": "6 Cl (2 at 2.48, 2 at 2.49 and 2 at 3.02 Å) [AgCl₆ octahedron, uneven bonds, angles 86 to 94°]", "Pu": "6 Cl (4 at 2.59 and 2 at 2.65 Å) [PuCl₆ octahedron, angles 86 to 94°]", "Cl1": "1 Ag at 2.49 Å and 1 Pu at 2.65 Å", "Cl2": "1 Li at 2.48 Å, 1 Pu at 2.59 Å and 1 Ag at 3.02 Å", "Cl3": "2 Li at 2.58 and 2.60 Å and 1 Pu at 2.59 Å", "Cl4": "2 Li at 2.45 and 2.47 Å and 1 Ag at 2.48 Å"}, "shortest_distances_of_other_pairs_Å": {"Li–Li": 3.7, "Ag–Pu": 3.81}, "lowest_mixture_of_other_formulas": [{"formula": "Li2PuCl6", "space_group": "P4_2/mnm", "share_of_atoms": 0.75, "formation_energy_eV_per_atom": -2.042, "structure_is_from": "Alexandria"}, {"formula": "AgCl2", "space_group": "C2/m", "share_of_atoms": 0.25, "formation_energy_eV_per_atom": -0.508, "structure_is_by_analogy": true}], "energy_above_that_mixture_meV_per_atom": 32}, "notes_on_the_results": {"notes": ["Through its 5 Cl, Li shares edges with 2 Li, and corners with 3 Ag and 3 Pu. Through its 6 Cl, Ag shares edges with 2 Pu, and corners with 6 Li. Through its 6 Cl, Pu shares edges with 2 Ag, and corners with 6 Li.", "Occupations of the f shells' natural orbitals, out of 1 for each spin, with U = 1 eV on Pu: Pu, majority 0.99 × 4, 0.21, 0.19, 0.08 and minority 0.12, 0.11, 0.09, 0.04 × 2, 0.03, 0.00. These 5f orbitals are found without spin–orbit coupling, which would mix them, so the real states are combinations of them.", "The electrons with a U may settle in several states, and this is the lowest that a search found in this cell.", "Spin–orbit coupling changes the gap by at most a third, and on average narrows the direct gaps by under a third of the least one, so the bands are taken not to be inverted by it.", "The crystal has moments on Ag, which has no U, and in our tests on such compounds the gap in r²SCAN+U was typically a third of HSE06's."]}, "run_times": {"relaxation_and_ground_state": ["The learned potential PET-OMat, first guess at the structure, which DFT may not use (12 atoms): 7 s on 4 vCPUs (Intel Xeon).", "r²SCAN+U single point, 2 runs (12 atoms, 32 k-points, spin-polarised): 65 s to 7.5 min each on 4 vCPUs (Intel Xeon).", "r²SCAN+U single point, 13 runs (spin-polarised): from 15 s (24 atoms, 12 k-points, light settings) to 3.1 min (12 atoms, 300 k-points) on 16 vCPUs, summing to 11 min.", "r²SCAN+U search for the lowest filling of the orbitals, 2 runs (spin-polarised, light settings): 56 s (24 atoms, 4 k-points) and 2.2 min (12 atoms, 8 k-points) on 4 vCPUs (Intel Xeon).", "r²SCAN+U relaxation, 2 runs (spin-polarised): 4.2 min (24 atoms, 32 k-points, 8 steps) and 8.7 min (12 atoms, 140 k-points, 9 steps) on 16 vCPUs (Intel Xeon).", "r²SCAN+U single point with band energies, 4 runs (24 atoms, spin-polarised): from 46 s (24 k-points, bands at 13 k-points) to 2.5 min (72 k-points, bands at 88 k-points) on 16 vCPUs, summing to 5.8 min.", "r²SCAN+U+SOC single point with band energies (24 atoms, 24 k-points, bands at 13 k-points): 11 min on 16 vCPUs (Intel Xeon).", "r²SCAN+U+SOC single point with band energies (24 atoms, 24 k-points, with a search for the band edges over many further k-points): 50 min on 32 vCPUs (AMD EPYC).", "Together these used 38 vCPU-hours."]}}